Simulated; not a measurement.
{"formula": "Ag3SiF7", "space_group": "Cm", "property": "effective masses", "method": {"name": "r²SCAN without spin–orbit coupling or phonons, as the bare bands' conductivity masses, averaged over each edge's carriers at 300 K", "program": "The DFT code and BoltzTraP2 26.3.1"}, "notes": ["A carrier's mass is the harmonic mean over directions.", "The distance to the next band is the least at one k-point, among the states within 0.1 eV of the edge.", "Coordinates of k are in the reciprocal axes of the conventional cell.", "The remaining notes are on the crystal's structure and ground state.", "r²SCAN puts Cu's and Ag's filled d levels too high, so such a compound's gap is typically 1 to 2 eV too narrow, and can close."], "caution": "Some of these results are doubtful; see the notes after them.", "values": {"electron_mass_mₑ": 0.62, "electron_masses_by_direction_mₑ": {"along b": 0.59, "at 5° from a": 0.6, "at 5° from the normal to the ab plane": 0.68}, "electron_density_of_states_mass_mₑ": 0.61, "effective_density_of_conduction_states_at_300_K_per_cm3": 1.2e+19, "conduction_bottom_at": "Γ", "distance_to_the_next_conduction_band_eV": 4.21, "hole_mass_mₑ": 6.9, "hole_masses_by_direction_mₑ": {"at 2° from c": 3.3, "along b": 11, "at 2° from the normal to the bc plane": 25}, "hole_density_of_states_mass_mₑ": 7.8, "effective_density_of_valence_states_at_300_K_per_cm3": 5.5e+20, "valence_top_at": "zone-boundary point k = (1, 0, −0.5)", "distance_to_the_next_valence_band_eV": 0.06}, "structure": {"cell": {"a": 7.152, "b": 7.198, "c": 5.945, "beta": 111.52}, "sites": [["Ag", "2a", 0, 0, 0], ["Ag", "4b", 0.0599, 0.2254, 0.4437], ["Si", "2a", 0.5027, 0, 0.9668], ["F", "2a", -0.0767, 0, 0.5881], ["F", "2a", 0.3993, 0, 0.1877], ["F", "2a", 0.6093, 0, 0.7573], ["F", "4b", 0.168, 0.3337, 0.1284], ["F", "4b", 0.3427, 0.1677, 0.8193]], "relaxed_in": "r²SCAN", "starting_structure": "a calculated one from the Alexandria database"}, "ground_state": {"method": "r²SCAN", "program": "dft", "energy_above_hull_meV_per_atom": 26, "magnetic_order": "none"}, "notes_on_the_results": {"notes": ["The gap of these bands, 1.68 eV, is well under HSE06's with spin–orbit coupling, 2.98, so their edges may be other states than the real ones, or have other shapes.", "The remaining notes are on the crystal's structure and ground state.", "The crystal's relaxation moved far from the starting structure."], "on_the_method": {"known_error": "We have no test on bands as narrow as its holes', whose masses depend strongly on the functional, and whose real carriers often hop as small polarons."}}, "run_times": {"this_property": ["r²SCAN single point with band energies (11 atoms, 75 k-points, bands at 109 k-points): 21 s on 4 vCPUs (AMD EPYC).", "r²SCAN single point with band energies, 4 runs (11 atoms, 75 k-points): from 10 s (bands at 155 k-points) to 18 s (bands at 296 k-points) on 16 vCPUs (AMD EPYC), summing to 58 s.", "BoltzTraP2, band interpolation and Boltzmann transport (11 atoms, 4 bands, 520 irreducible k-points): 9 s on 4 vCPUs (AMD EPYC).", "Together these used 17 vCPU-minutes."]}}